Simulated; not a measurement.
{"formula": "CaMnC", "space_group": "P4/nmm", "property": "one free layer's structure and bands, and the energy to peel it off the crystal", "method": {"name": "r²SCAN+rVV10", "program": "dft", "known_error": "Layers with moments or a Hubbard U are all but untested against measurement, and in our tests of r²SCAN+rVV10 on others its exfoliation energies lay within the wide scatter of measurements for three crystals and 35% under the one measurement for a fourth, and of gapless layers only graphene has been compared, whose work function it put 0.3 eV too low."}, "notes": ["The layer's values leave out spin–orbit coupling.", "The free layer keeps the order of spins that it has within the crystal, though the crystal as a whole is antiferromagnetic, and no other was tried.", "r²SCAN can give a metal moments that the real one lacks, so the layer's may be false, and so may the bands that it has with them.", "The layer was relaxed with about 14 Å of vacuum between its images, keeping its symmetry, and wasn't tested for distortions or unstable vibrations. Its cell is converged to about 0.3% by its stress, with any steps made between relaxations in fixed cells.", "The space group and the ground state are the bulk crystal's, as are the sizes of the errors in the later notes, though their warnings about the method hold for the layer too.", "The remaining notes are on the crystal's structure and ground state.", "r²SCAN+rVV10 can give a metal moments that are too large, or that the real one lacks, and can choose the wrong order."], "caution": "Some of these results are doubtful; see the notes after them.", "structure": {"free_layer": {"layer_group_in_its_standard_setting": "p4/nmm", "cell": {"a": 3.377, "b": 3.377, "gamma": 90.0}, "columns": ["element", "x", "y", "height_Å", "moment_within_its_sphere_μB"], "atoms": [["Ca", 0.0, 0.0, -2.477, -0.06], ["Ca", 0.5, 0.5, 2.477, -0.06], ["Mn", 0.0, 0.5, 0.0, 1.69], ["Mn", 0.5, 0.0, 0.0, 1.69], ["C", 0.5, 0.5, -1.099, -0.13], ["C", 0.0, 0.0, 1.099, -0.13]], "relaxed_in": "r²SCAN+rVV10"}, "bulk_crystal": {"origin_choice": 2, "cell": {"a": 3.407, "c": 8.379}, "sites": [["Ca", "2c", 0.25, 0.25, 0.3012], ["Mn", "2a", 0.75, 0.25, 0], ["C", "2c", 0.25, 0.25, 0.874]], "relaxed_in": "r²SCAN+rVV10", "starting_structure": "a calculated one from the Open Quantum Materials Database"}}, "values": {"exfoliation_energy_meV_per_Å2": 93.4, "exfoliation_energy_meV_per_atom": 181, "layer_band_gap_eV": 0.0, "layer_states_at_fermi_level_per_eV_per_atom": 0.36, "layer_work_function_eV": 3.45, "layer_magnetic_order": "ferromagnetic", "layer_net_moment_μB_per_formula_unit": 1.34, "layer_thickness_between_outermost_nuclei_Å": 4.95, "layer_strain_when_freed_percent": -0.9, "layer_spacing_in_the_crystal_Å": 8.38, "shortest_contact_between_layers_Å": 4.11}, "ground_state": {"method": "r²SCAN+rVV10", "program": "dft", "energy_above_hull_meV_per_atom": 44, "magnetic_order": "antiferromagnetic"}, "notes_on_the_results": {"notes": ["The shortest contact between the crystal's layers is Ca–Ca, which may be partly a chemical bond, unlike those in the van der Waals crystals of our tests."]}, "run_times": {"this_property": ["r²SCAN+rVV10 single point, 2 runs (12 atoms, 1,024 k-points, spin-polarised): 17 to 65 s each on 16 vCPUs (AMD EPYC).", "r²SCAN+rVV10 single point, 2 runs (6 atoms, 256 k-points, spin-polarised, cell with vacuum): 18 to 24 s each on 4 vCPUs (AMD EPYC).", "r²SCAN+rVV10 relaxation in a fixed cell, 3 runs (6 atoms, 256 k-points, spin-polarised, cell with vacuum): from 12 s (5 steps) to 15 s (4 steps) on 16 vCPUs (AMD EPYC), summing to 39 s.", "r²SCAN+rVV10 single point with band energies (6 atoms, 256 k-points, bands at 126 k-points, spin-polarised, cell with vacuum): 21 s on 16 vCPUs (AMD EPYC).", "Together these used 41 vCPU-minutes."]}}